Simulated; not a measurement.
{"formula": "KNbO3", "space_group": "Pm-3m", "property": "electric field gradients and quadrupole couplings", "method": {"name": "r²SCAN", "program": "dft", "known_error": "In our tests on 74 crystals, 83 quadrupole couplings of various elements lay typically 10% from the measured ones, and within 25% four times in five, though small ones can be far off."}, "notes": ["The gradients are for atoms at rest. Vzz is the tensor's principal value of largest size. A coupling is the size of eQVzz/h, for the isotope's tabulated quadrupole moment Q (Stone, IAEA, INDC(NDS)-0833, 2021).", "The remaining notes are on the crystal's structure and ground state.", "A measured crystal that otherwise matches it is reported with a distortion to a lower symmetry, which the calculated one lacks.", "The gap in r²SCAN is typically 20 to 30% too narrow, by our tests."], "structure": {"cell": {"a": 3.996}, "sites": [["K", "1a", 0, 0, 0], ["Nb", "1b", 0.5, 0.5, 0.5], ["O", "3c", 0, 0.5, 0.5]], "relaxed_in": "r²SCAN", "starting_structure": "a calculated one from the Materials Project"}, "values": {"sites": {"K": {"Vzz_1e21_V_per_m2": 0.0}, "Nb": {"Vzz_1e21_V_per_m2": 0.0}, "O": {"Vzz_1e21_V_per_m2": 1.87, "asymmetry": 0.0, "Vzz_axis": "along ⟨100⟩ (towards a neighbouring Nb)", "isotope": "17O", "quadrupole_coupling_size_MHz": 1.16, "highest_NQR_line_MHz": 0.348}}}, "measured": ["The measured quadrupole coupling of its Nb atoms is 23.1 MHz, for ⁹³Nb, for the crystal whose published structure has space group Amm2 (quoted by Lynch, thesis, 2017).", "The measured asymmetry of the field gradient of its Nb atoms is 0.8, for the crystal whose published structure has space group Amm2 (quoted by Lynch, thesis, 2017)."], "ground_state": {"method": "r²SCAN", "program": "dft", "energy_above_hull_meV_per_atom": 9, "magnetic_order": "none"}, "notes_on_the_results": {"notes": ["Among the atoms of O, Vzz lies along 3 different directions.", "By Löwdin's projections, O's p orbital along the axis of Vzz holds 1.62 electrons, and the two across it 1.69 each on average. These counts move charge from anions to cations, so they compare only between sites with like neighbours, and to about 0.03 electron. In our tests an imbalance of under 0.2 electron followed the gradient poorly.", "The remaining notes are on the crystal's structure and ground state.", "The crystal lies 9 meV per atom above another structure of this formula, a measured one (COD 2310011) in space group Amm2."]}, "run_times": {"this_property": ["r²SCAN single point with electric field gradients (5 atoms, 686 k-points): 3 s on 4 vCPUs (AMD EPYC).", "r²SCAN single point (5 atoms, 686 k-points): 3 s on 4 vCPUs (AMD EPYC).", "Together these used 24 vCPU-seconds."]}}